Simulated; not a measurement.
{"formula": "PdPt2Cu6", "space_group": "R-3m", "property": "relaxed structure and formation energy", "method": {"name": "r²SCAN", "program": "dft", "known_error": "On alloys and other crystals with few anions or none in our tests, it missed measured formation enthalpies by 0.05 eV per atom and volumes by 1.5% on average. Its competing phases and elements may have used any of our builds. Put on one zero, their energies agreed within 0.13 meV per atom in nine of ten, but about one magnetic run in fifty ended in another state."}, "notes": ["A learned potential took the relaxation's first steps, and DFT finished it. No distortion of lower symmetry was looked for, except any that an order of spins or orbitals brings, so the crystal may be unstable against one.", "The values with spin–orbit coupling rest on a further run, with no atom moved. All the others leave it out.", "The hull is built from a list of measured and predicted phases of these elements, in the same method. Most of those were relaxed by a learned potential and then loosely by DFT, which in a few left the potential's cell as it was.", "In our tests the cohesive energies of 22 transition metals missed by 0.4 eV per atom on average, and a compound carries its elements' errors in proportion.", "The states at the Fermi level are averaged over about 0.1 eV.", "The formation energy is relative to fcc Pd (ferromagnetic in r²SCAN, unlike the real metal; the moments lower that metal by about 10 meV per Pd atom), fcc Pt and fcc Cu.", "Our list of phases has no other structure of this formula, so none was compared."], "structure": {"cell": {"a": 7.141, "c": 7.882}, "sites": [["Pd", "3a", 0, 0, 0], ["Pt", "6c", 0, 0, 0.3328], ["Cu", "18g", 0.3334, 0, 0.5]], "relaxed_in": "r²SCAN", "before_relaxation": {"source": "a calculated one from the Alexandria database", "space_group": "R-3m", "cell": {"a": 7.238, "c": 7.95}, "sites": [["Pd", "3a", 0, 0, 0], ["Pt", "6c", 0, 0, 0.3329], ["Cu", "18g", 0.3333, 0, 0.5]]}}, "values": {"formation_energy_eV_per_atom": -0.076, "energy_above_hull_meV_per_atom": 78, "cohesive_energy_eV_per_atom": 4.39, "band_gap_eV": 0.0, "states_at_fermi_level_per_eV_per_atom": 0.37, "unenhanced_sommerfeld_coefficient_mJ_per_K2_per_mol_of_atoms": 0.87, "density_g_per_cm3": 12.56, "volume_Å3_per_atom": 12.89, "magnetic_order": "none", "formation_energy_with_spin_orbit_eV_per_atom": -0.068, "band_gap_with_spin_orbit_eV": 0.0, "states_at_fermi_level_with_spin_orbit_per_eV_per_atom": 0.38, "dimensions_of_bonding": 3, "is_polar": false, "nearest_neighbours_Å": {"Cu–Cu": 2.38, "Pd–Pt": 2.62}, "neighbours": {"Pd": "2 Pt at 2.62 Å and 12 Cu at 2.72 Å", "Pt": "1 Pd at 2.62 Å, 1 Pt at 2.64 Å and 12 Cu at 2.72 Å", "Cu": "5 Cu (3 at 2.38 and 2 at 2.63 Å), 4 Pt at 2.72 Å and 2 Pd at 2.72 Å"}, "lowest_mixture_of_other_formulas": [{"formula": "PtCu3", "space_group": "P4/mmm", "share_of_atoms": 0.667, "formation_energy_eV_per_atom": -0.16, "structure_is_by_analogy": true}, {"formula": "PdCu", "space_group": "Pm-3m", "share_of_atoms": 0.222, "formation_energy_eV_per_atom": -0.124, "structure_is_from": "the Materials Project"}, {"formula": "PtCu", "space_group": "R-3m", "share_of_atoms": 0.111, "formation_energy_eV_per_atom": -0.184, "structure_is_from": "the Materials Project"}], "energy_above_that_mixture_meV_per_atom": 78}, "notes_on_the_results": {"notes": ["No lower state came from starting with parallel or opposed spins."]}, "run_times": {"relaxation_and_ground_state": ["The learned potential PET-MAD, first guess at the structure, which DFT may not use (9 atoms): 9 s on 4 vCPUs (AMD EPYC).", "r²SCAN single point, 10 runs (9 atoms): from 5 s (108 k-points, spin-polarised) to 19 s (7×7×7 k-mesh, spin-polarised, light settings) on 4 vCPUs, summing to 1.8 min.", "r²SCAN single point, 4 runs (18 atoms, spin-polarised, light settings): from 8 s (175 k-points) to 39 s (250 k-points) on 16 vCPUs, summing to 82 s.", "r²SCAN relaxation, 2 runs (9 atoms, 6 steps): 12 s (500 k-points) and 19 s (10×10×10 k-mesh) on 16 vCPUs (Intel Xeon).", "r²SCAN single point with band energies (9 atoms, 500 k-points, bands at 226 k-points): 14 s on 16 vCPUs (Intel Xeon).", "r²SCAN single point with density of states (9 atoms, 160 k-points, 1,280-point k-mesh for the density of states): 12 s on 4 vCPUs (Intel Xeon).", "r²SCAN+SOC single point with density of states (9 atoms, 160 k-points, 1,280-point k-mesh for the density of states): 33 s on 16 vCPUs (AMD EPYC).", "Together these used 51 vCPU-minutes."]}}